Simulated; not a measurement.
{"material": "amorphous Al₈₉Nb₁₁ oxide", "family": "amorphous high-κ oxides", "design": {"base": "Al", "second": "Nb", "second_percent": 11, "third": null, "third_percent": 0, "fourth": null, "fourth_percent": 0, "nitrogen": 0}, "nominal_atomic_percent": {"Al": 34.1, "Nb": 4.21, "O": 61.69}, "method": "One cell of this glass, which learned potentials quenched from the melt and DFT then relaxed. One cell's values scatter about the glass's. Springs kept the hot anions from pairing. So fast a quench leaves more disorder than a real glass has, and the composition may really crystallise or unmix. VASP then calculated the cells in r²SCAN+rVV10 at one k-point, without spin. A cell counts as relaxed if no force is over 0.15 eV/Å. A learned potential proposes how the ions follow a strain or a field, and directions in which it slides are pinned. That can leave one cell's modulus a fifth too high. The moduli are Voigt's averages, an upper bound. Neighbours are counted within 1.32 times the cation's usual distance to its three nearest anions, and their means are over the cations. The mean bond length averages each kind of bond's median. The formation energy is from the elements' crystals and molecules, whose runs had their own cutoff and k-meshes, with no correction. The electrons' responses are plain r²SCAN's. The spectrum is of independent electrons on a finer mesh, with the empty bands raised by HSE06's shift. Tauc's line is fitted where α is 30,000 to 200,000 per cm, and no gap is given where it ends well below the cells' lowest transitions. The index is at 633 nm, from ε∞ in a finite field, with that spectrum's dispersion.", "check_against_measurements": {"summary": "Against measurements on dense films and bulk glasses of oxides and oxynitrides, this method's mean error, and its root-mean-square error in a change, were: density 1% low and 5% (45 cases); Young's modulus 18% low and 21% (29 cases); index 1% high and 3% (34 cases); dielectric constant κ 3% low and 37% (76 cases); Tauc gap 13% low and 23% (31 cases, and 1 with no value). Over amorphous materials of all sorts, they were 1% high and 2% for 50 bond lengths, and 1% high and 13% for 53 coordination numbers. No formation energy or thermal conductivity was compared.", "properties": {"density": {"bar": "met", "least_change_taken_as_resolved": "12%"}, "Young's modulus": {"bar": "missed, with an error in a change of 21% (23% among films), against a bar of 11% and 64% for predicting no change", "least_change_taken_as_resolved": "26%"}, "refractive index": {"bar": "missed, with an error in a change of 4.1% among films, against a bar of 3.5% and 19% for predicting no change", "least_change_taken_as_resolved": "7%"}, "dielectric constant κ": {"bar": "missed, with an error in a change of 37% (45% among films), against a bar of 15% and 90% for predicting no change", "least_change_taken_as_resolved": "57%"}, "Tauc gap": {"bar": "missed, with an error in a change of 23%, against a bar of 9% and 39% for predicting no change", "least_change_taken_as_resolved": "26%"}, "mean bond length": {"bar": "missed, with an error in a change of 2.7% among films, against a bar of 2% and 22% for predicting no change", "least_change_taken_as_resolved": "4%"}, "mean coordination number": {"bar": "missed, with an error in a change of 13% (15% among films), against a bar of 10% and 69% for predicting no change", "least_change_taken_as_resolved": "17%"}}}, "atoms_in_the_cell": {"Al": 34, "Nb": 4, "O": 61}, "density_g_per_cm3": 3.47, "youngs_modulus_gpa": 148.053, "mean_coordination": 4.763, "mean_bond_length_angstrom": 1.83, "formation_energy_ev_per_atom": -3.166, "static_dielectric_constant": 9.917, "refractive_index": 1.762, "tauc_gap_ev": 4.536, "bulk_modulus_gpa": 130.534, "shear_modulus_gpa": 56.467, "electronic_dielectric_constant": 3.035, "hse06_gap_between_levels_at_gamma_ev": 4.652, "failures": [], "structure_from_the_learned_potential": {"cubic_cell_side_angstrom": 10.272, "positions_angstrom": {"Al": [[5.721, 5.986, 7.644], [8.277, 7.287, 3.761], [3.651, 0.127, 7.817], [5.345, 2.985, 4.226], [8.861, 0.117, 2.526], [3.504, 8.209, 2.593], [0.659, 6.291, 5.464], [10.223, 2.41, 0.785], [0.553, 7.903, 2.79], [7.244, 8.995, 0.36], [2.596, 1.712, 5.454], [5.535, 3.424, 1.437], [8.057, 4.266, 5.111], [9.218, 4.977, 8.038], [5.582, 2.774, 9.034], [2.165, 9.691, 0.662], [3.609, 3.387, 7.226], [0.737, 3.791, 3.917], [1.356, 4.449, 9.302], [4.024, 0.988, 2.541], [7.44, 2.119, 6.602], [7.691, 1.283, 9.854], [8.24, 4.413, 2.325], [1.189, 0.614, 3.452], [6.307, 9.398, 7.647], [1.676, 5.656, 1.755], [3.994, 4.999, 9.711], [5.996, 6.449, 1.827], [0.261, 2.574, 6.93], [2.255, 8.947, 5.48], [2.949, 1.955, 9.906], [4.557, 7.997, 9.877], [0.305, 0.093, 8.857], [8.038, 6.829, 6.56]], "Nb": [[9.267, 10.018, 5.774], [10.071, 7.635, 9.808], [5.458, 9.595, 4.488], [3.639, 6.127, 4.644]], "O": [[7.717, 0.175, 1.231], [1.971, 7.309, 5.932], [4.102, 2.645, 5.644], [6.854, 8.502, 4.074], [10.144, 8.701, 8.205], [5.923, 7.929, 0.755], [5.801, 1.078, 4.131], [5.185, 4.194, 8.007], [0.018, 3.651, 8.293], [1.681, 4.929, 4.961], [10.191, 0.828, 7.175], [4.505, 2.619, 2.608], [4.65, 6.214, 6.178], [4.183, 3.242, 10.26], [0.043, 1.162, 2.158], [1.448, 2.837, 10.184], [8.746, 0.61, 4.24], [6.421, 2.34, 0.301], [0.063, 5.829, 9.216], [0.507, 9.351, 0.197], [5.109, 9.898, 6.398], [2.265, 6.84, 2.998], [9.688, 5.942, 6.634], [2.439, 5.411, 0.237], [7.621, 5.999, 5.037], [4.742, 6.891, 2.988], [0.958, 2.153, 4.616], [0.465, 6.917, 1.288], [6.655, 3.232, 5.468], [0.758, 9.638, 4.753], [9.234, 4.125, 3.809], [6.7, 3.703, 2.822], [1.995, 2.584, 6.898], [8.942, 3.107, 6.264], [9.002, 3.623, 0.988], [4.67, 9.628, 2.59], [1.753, 9.3, 2.467], [1.221, 4.098, 2.313], [7.546, 5.463, 7.781], [2.606, 0.094, 6.418], [4.131, 1.799, 8.338], [6.665, 7.688, 7.335], [7.563, 0.307, 6.576], [9.182, 8.674, 2.723], [8.797, 8.262, 5.739], [4.384, 4.616, 4.131], [4.659, 6.516, 8.989], [7.102, 2.215, 8.29], [8.334, 7.697, 10.179], [7.686, 6.196, 2.369], [2.892, 0.884, 3.882], [3.092, 0.887, 1.048], [9.497, 1.29, 9.763], [3.236, 8.278, 0.708], [4.673, 9.28, 8.714], [5.394, 5.13, 0.834], [3.67, 8.481, 4.516], [10.069, 6.816, 4.014], [7.118, 9.952, 9.155], [2.792, 4.533, 8.301], [2.169, 0.31, 9.097]]}}, "structure_relaxed_by_dft": {"cubic_cell_side_angstrom": 10.272, "positions_angstrom": {"Al": [[5.72, 5.981, 7.646], [8.28, 7.297, 3.775], [3.67, 0.123, 7.796], [5.344, 2.99, 4.225], [8.849, 0.121, 2.527], [3.499, 8.217, 2.596], [0.659, 6.296, 5.477], [10.215, 2.4, 0.774], [0.55, 7.912, 2.799], [7.243, 8.992, 0.363], [2.592, 1.717, 5.449], [5.541, 3.424, 1.434], [8.054, 4.261, 5.101], [9.215, 4.98, 8.054], [5.581, 2.768, 9.032], [2.165, 9.685, 0.654], [3.608, 3.385, 7.225], [0.74, 3.793, 3.92], [1.352, 4.443, 9.308], [4.019, 0.989, 2.535], [7.429, 2.112, 6.587], [7.686, 1.273, 9.844], [8.253, 4.428, 2.319], [1.188, 0.616, 3.445], [6.309, 9.395, 7.644], [1.684, 5.667, 1.759], [3.995, 4.992, 9.712], [5.998, 6.451, 1.833], [0.256, 2.568, 6.928], [2.251, 8.951, 5.482], [2.948, 1.948, 9.901], [4.558, 7.992, 9.879], [0.306, 0.087, 8.851], [8.042, 6.828, 6.566]], "Nb": [[9.264, 10.017, 5.764], [10.075, 7.626, 9.807], [5.454, 9.596, 4.494], [3.647, 6.12, 4.637]], "O": [[7.709, 0.178, 1.229], [1.962, 7.323, 5.951], [4.097, 2.656, 5.638], [6.859, 8.505, 4.079], [10.131, 8.699, 8.205], [5.92, 7.925, 0.757], [5.797, 1.083, 4.157], [5.184, 4.194, 8.016], [0.016, 3.648, 8.286], [1.673, 4.929, 4.973], [10.188, 0.822, 7.173], [4.524, 2.61, 2.607], [4.652, 6.199, 6.175], [4.186, 3.232, 10.265], [0.043, 1.155, 2.147], [1.445, 2.83, 10.188], [8.747, 0.63, 4.234], [6.434, 2.346, 0.297], [0.069, 5.82, 9.227], [0.507, 9.347, 0.19], [5.093, 9.912, 6.419], [2.269, 6.846, 3.008], [9.689, 5.946, 6.652], [2.442, 5.411, 0.239], [7.632, 5.998, 5.041], [4.744, 6.902, 2.992], [0.958, 2.15, 4.609], [0.472, 6.929, 1.296], [6.65, 3.238, 5.462], [0.756, 9.636, 4.74], [9.239, 4.13, 3.805], [6.712, 3.715, 2.818], [1.989, 2.588, 6.892], [8.938, 3.087, 6.247], [9.025, 3.641, 0.987], [4.675, 9.633, 2.598], [1.756, 9.299, 2.463], [1.245, 4.108, 2.326], [7.542, 5.461, 7.792], [2.601, 0.103, 6.412], [4.128, 1.796, 8.335], [6.657, 7.683, 7.323], [7.552, 0.296, 6.555], [9.18, 8.682, 2.731], [8.8, 8.256, 5.743], [4.384, 4.61, 4.107], [4.656, 6.512, 8.99], [7.086, 2.186, 8.277], [8.337, 7.697, 10.192], [7.688, 6.203, 2.376], [2.893, 0.889, 3.878], [3.09, 0.88, 1.043], [9.493, 1.286, 9.755], [3.237, 8.271, 0.709], [4.677, 9.283, 8.727], [5.383, 5.132, 0.845], [3.666, 8.499, 4.516], [10.075, 6.829, 4.025], [7.131, 9.937, 9.148], [2.79, 4.522, 8.306], [2.17, 0.304, 9.091]]}}, "run_times": ["melt and quench on the learned potential PET-MAD-S 1.6 (with VASP's single points, to correct its pressure), 6 runs (99 to 100 atoms): 4,561 to 4,673 s each on 4 vCPUs (AMD EPYC).", "r²SCAN+rVV10 relaxation in VASP, 6 runs (99 to 100 atoms): 214 to 415 s each on 16 vCPUs (AMD EPYC, Intel Xeon).", "r²SCAN response to a field in VASP, 4 runs (99 to 100 atoms): 583 to 1,264 s each on 16 vCPUs (AMD EPYC, Intel Xeon).", "r²SCAN+rVV10 force constants in VASP, 4 runs (99 to 100 atoms): 348 to 548 s each on 16 vCPUs (AMD EPYC, Intel Xeon).", "r²SCAN+rVV10 elastic constants in VASP, 6 runs (99 to 100 atoms): 562 to 1,047 s each on 16 vCPUs (AMD EPYC, Intel Xeon).", "HSE06 levels in VASP, 4 runs (99 to 100 atoms): 127 to 172 s each on 16 vCPUs (AMD EPYC, Intel Xeon).", "r²SCAN optical spectrum in VASP, 4 runs (99 to 100 atoms): 271 to 669 s each on 16 vCPUs (AMD EPYC, Intel Xeon)."]}